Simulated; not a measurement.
{"material": "amorphous Fe₆₅P₁₈Zr₁₂Co₅", "nominal_atomic_percent": {"Co": 5.0, "Fe": 65.0, "P": 18.0, "Zr": 12.0}, "how_its_cells_were_made": "The learned potential PET-OMat-S 1.0 cooled 4 melts of about 100 atoms (starting temperature 1800 to 1900 K) at 20 to 21 K/ps, with its pressure corrected to DFT's, to 45% of their starting temperature, and then to 300 K in a few ps. VASP, in r²SCAN at one k-point, with collinear spin from a ferromagnetic start, then relaxed each glass's atoms and volume at 0 K. So fast a quench leaves more disorder than a real glass has, and the composition may really crystallise or unmix.", "cell": "Number 2 of 4. One cell's values scatter about the glass's.", "atoms_in_the_cell": {"Co": 5, "Fe": 67, "P": 19, "Zr": 12}, "structure": {"method": "A learned potential's quench, relaxed in r²SCAN by VASP.", "cubic_cell_side_angstrom": 11.011, "positions_angstrom": {"Co": [[9.23, 11.0, 10.27], [9.46, 5.55, 4.21], [2.05, 10.98, 7.57], [8.55, 10.02, 2.86], [7.0, 10.61, 9.13]], "Fe": [[0.15, 2.62, 2.03], [5.78, 1.74, 8.58], [10.71, 3.37, 4.73], [0.71, 4.71, 0.36], [0.32, 4.88, 2.81], [6.8, 0.17, 6.42], [8.64, 3.48, 3.27], [5.23, 4.98, 1.75], [1.69, 2.16, 0.08], [5.33, 7.4, 7.43], [5.6, 4.46, 6.68], [1.49, 9.73, 3.85], [2.64, 5.6, 2.62], [6.62, 2.15, 4.31], [3.24, 7.88, 8.57], [9.25, 5.33, 10.46], [2.26, 6.04, 9.61], [7.63, 3.54, 0.43], [3.37, 4.33, 0.17], [10.92, 7.02, 10.03], [0.23, 0.76, 3.4], [3.71, 6.84, 0.44], [8.23, 9.27, 5.34], [5.5, 3.63, 10.17], [4.51, 7.21, 3.03], [1.6, 4.01, 6.74], [8.47, 1.4, 7.88], [5.79, 8.78, 5.27], [7.79, 5.55, 1.93], [1.24, 5.63, 5.02], [6.84, 7.02, 3.57], [6.11, 1.54, 0.18], [4.92, 5.99, 9.42], [4.88, 10.88, 10.47], [3.83, 3.82, 8.46], [9.95, 6.48, 1.51], [9.15, 10.01, 7.67], [9.08, 7.69, 3.61], [1.78, 8.53, 10.58], [5.21, 8.52, 9.85], [10.22, 5.15, 6.43], [6.9, 9.96, 0.51], [3.84, 9.64, 3.45], [8.33, 3.76, 5.67], [2.01, 3.33, 4.25], [6.22, 9.23, 2.87], [0.32, 10.26, 5.95], [4.48, 9.11, 1.11], [3.75, 4.92, 4.71], [5.32, 0.47, 2.24], [10.28, 2.91, 7.13], [4.94, 0.26, 4.69], [0.81, 0.07, 9.77], [1.41, 2.14, 8.23], [1.09, 1.54, 5.7], [3.46, 1.52, 9.48], [4.38, 2.98, 3.33], [1.22, 6.49, 7.5], [3.53, 5.75, 7.09], [11.01, 4.73, 8.73], [1.01, 8.91, 8.16], [2.44, 8.24, 2.14], [6.45, 4.65, 4.09], [2.85, 1.06, 3.65], [4.04, 2.2, 1.01], [6.07, 7.28, 0.95], [0.55, 7.31, 3.35]], "P": [[6.88, 5.53, 10.65], [2.94, 10.13, 9.52], [1.84, 3.79, 9.56], [7.04, 8.99, 7.42], [6.75, 2.42, 6.57], [7.05, 10.95, 4.07], [10.3, 9.62, 4.01], [8.06, 8.15, 1.62], [10.95, 0.73, 0.82], [10.3, 9.18, 9.61], [9.63, 4.05, 1.28], [5.24, 6.47, 5.29], [1.17, 6.81, 1.0], [9.49, 6.33, 8.21], [2.3, 3.32, 2.01], [7.84, 1.77, 9.97], [2.84, 10.67, 5.53], [10.71, 0.72, 7.6], [6.36, 2.83, 2.15]], "Zr": [[2.86, 7.93, 5.49], [8.02, 7.87, 9.75], [7.71, 6.59, 6.23], [7.82, 4.15, 8.46], [8.49, 1.17, 1.7], [10.57, 9.18, 1.26], [9.18, 1.03, 5.22], [3.92, 2.2, 6.27], [10.24, 2.57, 10.04], [2.43, 10.87, 1.23], [10.57, 7.81, 5.97], [4.62, 10.22, 7.53]]}}, "density": {"method": "The volume that VASP's r²SCAN gave after the learned potential's quench.", "known_error": "Against 31 measured amorphous metals it was 3% high on average, and its root-mean-square error in a change was 9%.", "g_per_cm3": 7.11}}